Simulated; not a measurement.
{"step": "HI* → H* + I*", "covered_by": "PhMe*, 2 in the cell, or 1.1 a nm²", "abbreviations": {"PhMe": "toluene, C7H8"}, "face": "Mo(110)", "about": "Part of a network of reactions for the thermal atomic layer deposition of Mo on itself. The slab was cut from the crystal at rev-vdW-DF2's lattice (a = 3.149 Å), and is 6.7 Å thick, with its lowest 50% of atoms held. In rev-vdW-DF2's tests of this slab with Cl, CO and an adatom, a finer k-mesh than the energies' moved an energy of adsorption by up to 0.03 eV (1.5%), a wider cell (where the site was the same) by 0.02 eV (0.8%), and more held layers by 0.02 eV (0.9%), where the percentages are of those energies' mean size. ", "method": "Plane-wave PAW DFT in our DFT code. rev-vdW-DF2 made the structures and vibrations, from starts that learned potentials proposed, and r²SCAN+rVV10, optB88-vdW and RPBE are single points on those structures. optB88-vdW is close kin to rev-vdW-DF2, so their agreement shows little. RPBE has no dispersion, so it binds large fragments too weakly, to the slab and to each other. A star marks what is adsorbed. Energies are electronic, with no zero-point energy unless they say so. PET-MAD ran with D3 dispersion. The slab is Mo100, with its lowest 50 atoms held, in a cell of 1.75 nm² by 25 Å, with a dipole correction. Its k-mesh is 2×2 shifted for structures and 3×3 for energies, which are extrapolated from a Gaussian smearing of 0.2 eV. Each energy had a search for lower electronic states. rev-vdW-DF2's also tested for a magnet, and the other methods have spin only where it found one. In a bond or a structure the slab's atoms are marked (s) and the layer's (l), and z is from the slab's highest atom under the layer alone. Atoms count as bonded within 1.22 times the sum of their covalent radii plus 0.1 Å, and hollows of different stacking aren't told apart. Wavenumbers are with the slab held still, so by the reduced mass the stretch of a bond to one of its atoms is too low, by up to about half where that atom is much the lighter. The layer is held still too, so the stretch of a heavy atom's bond to one of its light atoms can be several times too low. The layer's copies are spectators, and whatever the equation names is added to them. Every structure has that same count, which stay whole on the slab but are arranged anew, and its energy is taken against the layer alone, as its own search arranged it, which needn't be the lowest way. What is added can squeeze the spectators into the rest of a small cell, which can cost more than on a wide face at this coverage. Only a metal atom that is added, bare or in a complex, may bond to spectators, and not if one of its ligands is their like. Any other bond to one counts as another species, and so as another step. Whether such a layer would form, or last at a process's temperature, isn't tested here. Each reactant and product is at its lowest found, in a cell of its own with the whole layer.", "the_layer_alone_in_rev-vdW-DF2": {"copies_by_their_bonds": {"C to 1 Mo (×3); C to 2 Mo (×2); C to 3 Mo": 2}}, "search": "The learned potential PET-MAD began 18 scans and 40 guesses with the bonds half made, tried tops in 112 further arrangements of the spectators, and refined the lowest. DFT tried 2 of its lowest paths, and a lower one may exist. Moves between sites, of the spectators too, are taken to be faster than the step.", "known_errors": ["Against 15 barriers of small molecules on Ru, Rh, Ir and NiAl, derived from measurements (three are those of functionals that match molecular beams, one of them RPBE), the mean absolute error was 0.41 eV (46% of the mean size) in rev-vdW-DF2, 0.50 (55%) in r²SCAN+rVV10, 0.35 (39%) in optB88-vdW and 0.16 (18%) in RPBE. On average rev-vdW-DF2 put the 7 from the gas 0.56 eV (77%) too low, the 5 splittings on the surface 0.29 eV (31%) too low and the 3 recombinations 0.28 eV (22%) too high. In rev-vdW-DF2, 29 differences between them of over 0.2 eV (0.87 on average) were 58% off, and 86% had the right sign. So rev-vdW-DF2 missed our pass mark (0.2 eV and 25%, with differences under 50% off and 85% right in sign). RPBE met it. Trends between faces are barely tested. No measured case had a halogen, a precursor or a large ligand, or was on Mo or a silicide.", "That check is of clean faces. Among spectators only two values were checked, water's binding among O on Ru and CO's barrier to burning among O on Rh (with 0.44 of a layer, against the measured 0.5), and the mean absolute error was 0.18 eV (20% of the mean size) in rev-vdW-DF2, 0.33 (37%) in r²SCAN+rVV10, 0.18 (21%) in optB88-vdW and 0.27 (30%) in RPBE. These are too few for a pass.", "A lower arrangement may exist. A fragment that is no step's reactant has seldom had such a start.", "Of 161 random states and tops on covered faces, a search twice as long from another seed found one lower by over 0.1 eV for 29 (18%), by 1.12 eV at most, and only a higher one for 25. It found one for 1 of the 2 that had none.", "In 14 random cases with no spin in the narrower cells, VASP's r²SCAN+rVV10 gave the saddles' heights over their two ends within 0.008 eV of this program's on average (1.0% of their mean size), and 0.04 eV at worst."], "outcome": "The top is a saddle that was converged on DFT's forces, with a negative curvature along its mode. DFT relaxations from its two sides gave the structures before and after it. Those could stop at 0.05 eV/Å, so either may be a shelf and no true minimum.", "top_above_the_reactants_eV": {"covered": {"rev-vdW-DF2": 0.04, "r²SCAN+rVV10": 0.02, "optB88-vdW": 0.05, "RPBE": 0.05, "range": "0.03 eV, of values near zero (0.03 eV without RPBE)"}, "clean": {"rev-vdW-DF2": 0.02, "r²SCAN+rVV10": 0.01, "optB88-vdW": 0.03, "RPBE": 0.04}}, "top_above_the_free_molecule_eV": {"covered": {"rev-vdW-DF2": -0.81, "r²SCAN+rVV10": -0.9, "optB88-vdW": -0.79, "RPBE": -0.16, "range": "0.74 eV, 111% of their mean size (0.11 eV without RPBE)", "signs": "agree"}, "clean": {"rev-vdW-DF2": -0.89, "r²SCAN+rVV10": -0.99, "optB88-vdW": -0.86, "RPBE": -0.27}}, "top_above_the_products_eV": {"covered": {"rev-vdW-DF2": 2.6, "r²SCAN+rVV10": 2.82, "optB88-vdW": 2.59, "RPBE": 2.51, "range": "0.31 eV, 12% of their mean size (0.23 eV without RPBE)"}, "clean": {"rev-vdW-DF2": 2.46, "r²SCAN+rVV10": 2.68, "optB88-vdW": 2.46, "RPBE": 2.41}}, "reaction_energy_eV": {"covered": {"rev-vdW-DF2": -2.56, "r²SCAN+rVV10": -2.8, "optB88-vdW": -2.55, "RPBE": -2.46, "range": "0.34 eV, 13% of their mean size (0.25 eV without RPBE)", "signs": "agree"}, "clean": {"rev-vdW-DF2": -2.44, "r²SCAN+rVV10": -2.66, "optB88-vdW": -2.44, "RPBE": -2.37}}, "rise_of_the_top_from_the_clean_face_eV": {"rev-vdW-DF2": 0.08, "r²SCAN+rVV10": 0.09, "optB88-vdW": 0.07, "RPBE": 0.11, "range": "0.04 eV, of values near zero (0.02 eV without RPBE)", "signs": "agree"}, "rates": {"about": "By transition-state theory, at kT/h over the highest in free energy of the top and the two sides, with no tunnelling, diffusion or count of equivalent paths. Where two fragments meet, a constant is per site, and is to be multiplied by both coverages. The adsorbate's atoms vibrate harmonically on a rigid slab, with imaginary modes and those under 50 cm⁻¹ raised to that, which understates the entropy of what is loosely bound. They leave out the layer's own vibrations and the entropy of its arrangements.", "°C": [200, 300, 400], "forward": {"rev-vdW-DF2_zero_point_change_to_the_top_eV": -0.04, "rev-vdW-DF2_prefactor_over_the_top_at_300_°C_per_s": "5.4e+12", "log10_rate_constant_per_s": {"rev-vdW-DF2": [12.7, 12.7, 12.7], "r²SCAN+rVV10": [12.8, 12.9, 12.9], "optB88-vdW": [12.6, 12.6, 12.7], "RPBE": [12.5, 12.6, 12.7], "range": [0.3, 0.3, 0.2], "range_without_RPBE": [0.2, 0.3, 0.2]}}, "backward": {"rev-vdW-DF2_zero_point_change_to_the_top_eV": -0.08, "rev-vdW-DF2_prefactor_over_the_top_at_300_°C_per_s": "1.6e+13", "log10_rate_constant_per_s": {"rev-vdW-DF2": [-13.7, -9.0, -5.6], "r²SCAN+rVV10": [-16.1, -10.9, -7.3], "optB88-vdW": [-13.7, -8.9, -5.6], "RPBE": [-12.8, -8.2, -5.0], "range": [3.3, 2.7, 2.3], "range_without_RPBE": [2.4, 2.0, 1.7]}}, "from_the_gas": {"about": "Of an ideal gas that is trapped at every collision, and then either leaves or takes this step, on 15 sites a nm². It assumes a free way to where the path begins, which may be a ready hole in the layer, so the real chance may be orders of magnitude lower.", "collisions_per_site_and_s_at_10_Pa": [7100.0, 6500.0, 6000.0], "log10_chance_per_collision_if_the_way_in_is_free": {"rev-vdW-DF2": [0.0, 0.0, 0.0], "r²SCAN+rVV10": [0.0, 0.0, 0.0], "optB88-vdW": [0.0, 0.0, 0.0], "RPBE": [-0.6, -0.8, -0.9], "range": [0.6, 0.8, 0.9], "range_without_RPBE": [0.0, 0.0, 0.0]}}}, "in_rev-vdW-DF2": {"apart": {"HI*": "I to 3 Mo", "H*": "H to 3 Mo", "I*": "I to 3 Mo"}, "along_the_path": {"before": {"eV_against_the_top_on_the_structures_mesh": -0.05, "parting_I1–H2_Å": 1.78, "bonded": "I to 3 Mo"}, "top": {"eV_against_the_top_on_the_structures_mesh": 0.0, "parting_I1–H2_Å": 1.83, "bonded": "I to 3 Mo"}, "after": {"eV_against_the_top_on_the_structures_mesh": -2.49, "parting_I1–H2_Å": 3.29, "bonded": "I to 3 Mo; H to 2 Mo"}}, "at_the_top": {"bonds_to_the_slab_Å": {"I1–Mo(s)": [2.79, 2.92, 3.06]}, "own_bonds_Å": {"I1–H2": 1.83}, "bader_charge_e": -0.28, "bader_charges_e": {"I1": -0.1, "H2": -0.18}, "work_function_eV": {"the_layer_alone": 3.99, "with_it": 3.91}, "wavenumbers_cm-1": "140i 54 67 119 334 1122", "to_the_nearest_spectators_Å": ["H2–H(l) 3.11", "I1–H(l) 4.60"], "structure_Å": "I1 0.00 0.00 2.26; H2 1.52 -0.35 3.21; Mo(s) -1.51 -1.16 -0.14; Mo(s) 1.29 -1.18 -0.08; Mo(s) 0.33 1.43 -0.11; H(l) 3.87 1.66 2.83; H(l) 2.45 -3.89 2.15"}}, "notes": ["Some of the clean face's values are from a cell of another width.", "On the clean face, the saddle's mode hardly changes the reacting I–H distance, so it's mainly another motion, such as a turn, a slide or an approach to the slab."], "doubts": ["The barrier to getting through the layer from the gas has no estimate here, and may be what limits this step.", "Some of these results are doubtful; see the notes after them."], "notes_on_the_results": {"doubts": ["In rev-vdW-DF2 1 of 5 starts of HI* on the clean face didn't stay as they were. The lowest of those became H* + I*, 2.49 eV below the given state, which may be short-lived."]}, "run_times": ["a search for a fragment's layers with the learned potential PET-MAD (175 atoms): 1,630 s on 16 vCPUs (AMD EPYC).", "anneals by molecular dynamics, and relaxations with a learned potential, and not DFT (130 atoms): 56 s on one shared H100.", "relaxations with a learned potential, and not DFT (130 atoms): 2 s on one shared H100.", "rev-vdW-DF2 relaxation of a slab in our DFT code, 4 runs (130 atoms): 280 to 447 s each on 16 vCPUs (AMD EPYC).", "rev-vdW-DF2 single point on a slab in our DFT code, with a search for lower electronic states, 3 runs (130 to 132 atoms): 67 to 2,400 s each on 16 vCPUs (AMD EPYC, Intel Xeon).", "a search for a fragment's poses with the learned potential PET-MAD (102 atoms): 227 s on 16 vCPUs (Intel Xeon).", "a search for a step's saddles with the learned potential PET-MAD, 2 runs (102 to 132 atoms): 1,050 to 1,679 s each on 16 vCPUs (AMD EPYC, Intel Xeon).", "a search for a fragment's poses among spectators with the learned potential PET-MAD (132 atoms): 687 s on 16 vCPUs (AMD EPYC).", "rev-vdW-DF2 search for a saddle and its ends in our DFT code, with the learned potential PET-MAD choosing the steps (132 atoms): 1,549 s on 16 vCPUs (AMD EPYC).", "r²SCAN+rVV10 single point on a slab in our DFT code, with a search for lower electronic states, 2 runs (130 to 132 atoms): 293 to 367 s each on 16 vCPUs (AMD EPYC).", "optB88-vdW single point on a slab in our DFT code, with a search for lower electronic states, 2 runs (130 to 132 atoms): 108 to 115 s each on 16 vCPUs (AMD EPYC).", "RPBE single point on a slab in our DFT code, with a search for lower electronic states, 2 runs (130 to 132 atoms): 102 to 120 s each on 16 vCPUs (AMD EPYC, Intel Xeon).", "rev-vdW-DF2 force constants of an adsorbate by finite differences in our DFT code (132 atoms): 617 s on 16 vCPUs (Intel Xeon)."]}